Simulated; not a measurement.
{"formula": "Sr5GaGe2", "space_group": "I4/mcm", "property": "orbital make-up of the electronic states", "method": {"name": "r²SCAN, with Löwdin's projections of the states", "program": "our DFT code", "known_error": "In our tests on 61 crystals, our DFT code and VASP agreed within 0.05 eV on a centre and 1 point on a share nine times in ten, but another choice of orbitals often changes a share by 10 to 60% of itself, and typically moves a centre by 0.1 eV, or by 0.3 for an early metal's d and 0.7 for a metal's p."}, "notes": ["Our DFT code projects the states on free atoms' orbitals, made orthogonal by Löwdin's method, and our own script averages over energy, so counts and shares are approximate.", "A shell's centre is the mean energy of the middle 80% of its filled states, over all its element's atoms, and its marks are the means around their 10% and 90% points. Its count includes its share of the bonds, so a formally empty shell has one too.", "Energies are from the Fermi level, and states are counted down to −17 eV. A shell may have gaps between its marks, so its centre is a mean and needn't be a level. Weight in a distant band can pull a mark far out, and the centre too.", "Densities of states are of both spins, and are converged to about 5%, except beside narrow peaks and in dips. Those at the Fermi level are averaged over about 0.1 eV, so beside a steep edge they take in its tail.", "The rest of the states lies in shells that aren't named, such as most elements' outer s, or in no orbital, as between the atoms. Most metals' empty p shells aren't projected on, so their neighbours' counts and shares take in part of that weight.", "The empty d shell of Sr is projected on for the shares, and not for the counts.", "The d shell of Sr is wide enough to take in part of the neighbours' states, so its weight at the Fermi level can be too high."], "caution": "The crystal's structure or ground state is in some doubt; see the notes after the results.", "structure": {"cell": {"a": 8.214, "c": 16.16}, "sites": [["Sr", "4c", 0, 0, 0], ["Sr", "16l", 0.1765, 0.6765, 0.1374], ["Ga", "4a", 0, 0, 0.25], ["Ge", "8h", 0.3879, 0.8879, 0]], "relaxed_in": "r²SCAN", "starting_structure": "a calculated one from the Alexandria database"}, "values": {"filled_shells": {"Ga 4s": {"electrons_per_atom": 1.7, "centre_eV": -5.48, "lower_mark_eV": -6.0, "upper_mark_eV": -4.1}, "Ga 4p": {"electrons_per_atom": 3.3, "centre_eV": -0.8, "lower_mark_eV": -1.9, "upper_mark_eV": -0.2}, "Ge 4s": {"electrons_per_atom": 1.7, "centre_eV": -7.65, "lower_mark_eV": -8.9, "upper_mark_eV": -5.4}, "Ge 4p": {"electrons_per_atom": 4.0, "centre_eV": -1.39, "lower_mark_eV": -3.1, "upper_mark_eV": -0.3}}, "states_at_the_fermi_level_per_eV_per_atom": 0.35, "mean_states_per_eV_per_atom_in_ranges_from_the_fermi_level": {"−1.5 to 0 eV": 0.81, "−0.3 to 0 eV": 0.78, "0 to 0.3 eV": 0.36, "0 to 1.5 eV": 0.46}, "shares_at_the_fermi_level_percent": {"Sr 4d": 38, "Ge 4p": 31, "Ga 4p": 25, "the rest": 5}, "states_at_the_fermi_level_per_eV_per_atom_of_its_element": {"Sr 4d": 0.21, "Ga 4s": 0.003, "Ga 4p": 0.71, "Ge 4s": 0.002, "Ge 4p": 0.44}}, "ground_state": {"method": "r²SCAN", "program": "our DFT code", "energy_above_hull_meV_per_atom": 56, "magnetic_order": "antiferromagnetic"}, "notes_on_the_results": {"notes": ["Within 1.5 eV of the Fermi level the density of states, per eV and atom and averaged over about 0.1 eV, is highest (1.04) at −0.90 eV. It stays above half of that from −1.43 to −0.08 eV. Within 1.5 eV of the Fermi level it is lowest (0.22) at +0.60 eV.", "The remaining notes are on the crystal's structure and ground state.", "DFT often gives a metal weak moments that the real one lacks, so this one's may not be real."]}, "run_times": {"this_property": ["Our DFT code, r²SCAN single point with density of states, 2 runs (32 atoms, 75 k-points, 256-point k-mesh for the density of states, spin-polarised): 3.3 to 3.6 min each on 16 vCPUs (AMD EPYC).", "Of these, the runs added for the analysis of the shells (methods run: r²SCAN) used 53 vCPU-minutes.", "Of these, the runs added for the analysis of the Fermi level (methods run: r²SCAN) used 58 vCPU-minutes.", "A calculation may also rest on runs that weren't added for it."]}}